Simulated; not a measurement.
{"formula": "LaFeNi3Cu", "space_group": "P-6m2", "property": "magnetic ground state among collinear orders", "method": {"name": "r²SCAN", "program": "dft", "known_error": "On metals of V to Ni other than oxides and halides in our tests, it told rightly whether a magnet has a net moment or is an antiferromagnet in 82 of 96, made strong magnets' net moments 14% too large on average, and gave moments to 13 of 22 that have no magnetic order. Its competing phases and elements may have used any of our builds. Put on one zero, their energies agreed within 0.13 meV per atom in nine of ten, but about one magnetic run in fifty ended in another state."}, "notes": ["The moments are spins alone, and a site's is that within a sphere whose radius is about 0.4 of its atom's shortest bond.", "Moments that are too large can reverse the polarisation's sign, as they do in iron.", "r²SCAN puts the magnetic metals Cr, Fe and Co too low in energy beside many of their compounds, so one that has been made can seem unstable, most of all where that element is among its competing phases.", "In our tests r²SCAN made most magnetic metals' net moments too large, a few by over half. A weak moment can be several times too large, and even a large one may not be real."], "caution": "Some of these results are doubtful; see the notes after them.", "values": {"magnetic_order": "ferromagnetic", "kind_of_order_is_decided_in_this_method": true, "net_moment_μB_per_formula_unit": 3.71, "magnetisation_T": 0.49, "site_moments_μB": {"La": -0.11, "Fe": 2.94, "Ni": 0.46}, "spin_polarisation_at_fermi_level_percent": -38, "list_of_orders": [{"order": "parallel spins", "energy_meV_per_magnetic_atom": 0}, {"order": "spins opposed in none of the Fe–Fe pairs at 3.89 Å and 1/3 at 5.11 Å", "energy_meV_per_magnetic_atom": 41}, {"order": "spins opposed in none of the Fe–Fe pairs at 3.89 Å and 2/3 at 5.11 Å", "energy_meV_per_magnetic_atom": 86}, {"order": "spins opposed in all of the Fe–Fe pairs at 3.89 Å and none at 5.11 Å", "energy_meV_per_magnetic_atom": 267}]}, "structure": {"cell": {"a": 5.113, "c": 3.887}, "sites": [["La", "1a", 0, 0, 0], ["Fe", "1c", "1/3", "2/3", 0], ["Ni", "3k", 0.4997, 0.5003, 0.5], ["Cu", "1e", "2/3", "1/3", 0]], "relaxed_in": "r²SCAN", "starting_structure": "a calculated one from the Materials Project"}, "ground_state": {"method": "r²SCAN", "program": "dft", "energy_above_hull_meV_per_atom": 53}, "notes_on_the_results": {"notes": ["By their coarse meshes of k-points, the list's energies can be several meV off.", "The polarisation is averaged over about 0.1 eV, and is negative since it favours the minority spin.", "This is the lowest state found from seven collinear starts. The list's distances and energies, per Fe, are from rougher runs with fewer k-points, on the structure relaxed from parallel spins. With the two compared states relaxed and with the full k-points, the best other state of short period (spins opposed in none of the pairs at 3.89 Å and 2/3 at 5.11 Å) lies 83 meV per Fe higher. An order that turns over less often, as with two layers up and two down, or unevenly, as with one spin in four, lies closer to parallel spins, at +43 meV per Fe with the full k-points, but isn't counted as the best other state. The list leaves out further states, from +284 up."]}}